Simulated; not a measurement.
{"formula": "Cu3Sn", "space_group": "Cmcm", "property": "relaxed structure and ground state", "method": {"name": "rVV10", "program": "VASP 6.6.1", "in_general": "The crystal is relaxed with density functional theory in VASP, a plane-wave PAW code, using rVV10, a nonlocal van der Waals functional, with spin. DFT starts from a learned potential's guess (PET-MAD or PET-OMat) where that lies near the starting structure, and from the starting structure too where the guess goes far. A few collinear magnetic orders are tried wherever a moment survives, and the relaxation keeps the starting symmetry unless such an order lowers it. All this is at 0 K, for perfectly ordered crystals, without zero-point energy, spin–orbit coupling or a Hubbard U. VASP gives the energies, forces and stresses, and our own optimiser moves the atoms and the cell, with the stress corrected for the finite cutoff."}, "structure": {"cell": {"a": 5.602, "b": 49.316, "c": 4.325}, "sites": [["Cu", "4c", 0, 0.0297, 0.25], ["Cu", "4c", 0, 0.1283, 0.25], ["Cu", "4c", 0, 0.2288, 0.25], ["Cu", "4c", 0, 0.329, 0.25], ["Cu", "4c", 0, 0.4297, 0.25], ["Cu", "8g", 0.2367, 0.9846, 0.25], ["Cu", "8g", 0.2422, 0.5845, 0.25], ["Cu", "8g", 0.2446, 0.6847, 0.25], ["Cu", "8g", 0.2448, 0.7848, 0.25], ["Cu", "8g", 0.247, 0.8848, 0.25], ["Sn", "4c", 0, 0.5343, 0.25], ["Sn", "4c", 0, 0.6349, 0.25], ["Sn", "4c", 0, 0.7349, 0.25], ["Sn", "4c", 0, 0.835, 0.25], ["Sn", "4c", 0, 0.9341, 0.25]], "relaxed_in": "rVV10", "starting_structure": "a measured one from the Crystallography Open Database", "before_relaxation": {"space_group": "Cmcm", "cell": {"a": 5.52, "b": 47.79, "c": 4.333}, "sites": [["Cu", "4c", 0, 0.0309, 0.25], ["Cu", "4c", 0, 0.1304, 0.25], ["Cu", "4c", 0, 0.2308, 0.25], ["Cu", "4c", 0, 0.3308, 0.25], ["Cu", "4c", 0, 0.4314, 0.25], ["Cu", "8g", 0.2385, 0.984, 0.25], ["Cu", "8g", 0.2466, 0.5841, 0.25], ["Cu", "8g", 0.2474, 0.6843, 0.25], ["Cu", "8g", 0.248, 0.784, 0.25], ["Cu", "8g", 0.2489, 0.8838, 0.25], ["Sn", "4c", 0, 0.5338, 0.25], ["Sn", "4c", 0, 0.6338, 0.25], ["Sn", "4c", 0, 0.7339, 0.25], ["Sn", "4c", 0, 0.8337, 0.25], ["Sn", "4c", 0, 0.9332, 0.25]]}}, "values": {"volume_Å3_per_atom": 14.94, "density_g_per_cm3": 8.6, "formation_energy_eV_per_atom": 0.035, "band_gap_eV": 0.0, "magnetic_order": "none"}, "measured": ["Measured at 293 K: a = 5.520 Å, b = 47.790 Å and c = 4.333 Å (Müller and Lidin, Acta Crystallographica B, 2014; COD 2310774). The relaxed volume is 4.5% larger. In the measured cell, the relaxed fractional coordinates put every atom within 0.10 Å of its measured place."], "notes_on_the_results": {"notes": ["Relaxed Cu₃Sn: space group Cmcm, 40 atoms in the primitive cell, 14.94 Å³ per atom, 8.60 g/cm³", "Neighbours: Cu1, Cu2, Cu3, Cu4 and Cu5 have 8 Cu (6 at 2.59 to 2.65 and 2 at 3.07 to 3.13 Å) and 4 Sn at 2.80 to 2.82 Å [anticuboctahedron]. Cu6, Cu7, Cu8, Cu9 and Cu10 have 8 Cu at 2.59 to 3.13 Å and 4 Sn at 2.76 to 2.86 Å [anticuboctahedron]. Sn1, Sn2, Sn3, Sn4 and Sn5 have 12 Cu at 2.76 to 2.86 Å [anticuboctahedron]. The shortest Sn–Sn distance is 3.84 Å.", "Formation energy: 0.035 eV per atom, from fcc Cu (space group Fm-3m) and grey Sn (space group Fd-3m).", "Magnetism: no moments. No lower state came from starting with parallel spins.", "Band gap (rVV10): none, so it is a metal. The density of states at the Fermi level, averaged over about 0.1 eV, is 0.26 per eV per atom."]}, "run_times": {"this_calculation": ["The learned potential PET-MAD, first guess at the structure, which DFT may not use (40 atoms): 15 s on 4 vCPUs (Intel Xeon).", "VASP, rVV10 single point, 4 runs (40 atoms): from 7.9 min (25 k-points, spin-polarised, light settings) to 24 min (84 k-points) on 32 vCPUs, summing to 62 min.", "The learned potential PET-OMat, finite-difference Hessian to precondition DFT's relaxation, 2 runs (40 atoms): 10 to 12 s each on 4 vCPUs.", "VASP, rVV10 relaxation, 2 runs (40 atoms): 28 min (49 k-points, 4 steps) and 84 min (84 k-points, 5 steps) on 32 vCPUs (Intel Xeon).", "VASP, rVV10 single point with band energies (40 atoms, 70 k-points, bands at 56 k-points): 37 min on 32 vCPUs (Intel Xeon).", "Together these used 112 vCPU-hours."]}}